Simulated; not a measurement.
{"formula": "KAg2ReBr8", "space_group": "P-1", "property": "electric field gradients and quadrupole couplings", "method": {"name": "r²SCAN+rVV10", "program": "dft", "known_error": "In our tests on 74 crystals, none a known magnet or with a U, 83 quadrupole couplings lay typically 10% from the measured ones, but small ones can be far off, and in four salts with nearly degenerate d orbitals Fe's Mössbauer splittings were mostly 1.6 to 3 times too large."}, "notes": ["The gradients are for atoms at rest. Vzz is the tensor's principal value of largest size. A coupling is the size of eQVzz/h, for the isotope's tabulated quadrupole moment Q (Stone, IAEA, INDC(NDS)-0833, 2021). A site's number counts its element's sites in the structure's order. The gradients are calculated with harder PAW data than usual, which can change the gradients at elements other than Re by about a tenth.", "Spin–orbit coupling is left out, which can move the gradients at and beside Re. In our tests it moved some heavy elements' by next to nothing, and Bi's in Bi₂Se₃ by over half.", "The gradients are those of the magnetic state, whose order, uneven filling of the orbitals or slight distortion can give a site a gradient or an asymmetry that the structure's symmetry forbids. Where it makes a site's atoms differ, the largest is given. An NQR line leaves out the hyperfine field of that order, which would split it.", "The remaining notes are on the crystal's structure and ground state.", "Without a U, the gap in r²SCAN+rVV10 of a compound with moments on an open d shell can be several times too narrow.", "The magnetic orders were compared without spin–orbit coupling, which is strong on Re, and can change which is lowest.", "r²SCAN+rVV10 can choose the wrong magnetic order, or give one to a crystal that really has none."], "caution": "Some of these results are doubtful; see the notes after them.", "structure": {"cell": {"a": 6.735, "b": 6.456, "c": 8.197, "alpha": 75.45, "beta": 85.51, "gamma": 83.62}, "sites": [["K", "1a", 0, 0, 0], ["Ag", "2i", 0.4795, 0.5014, 0.7627], ["Re", "1g", 0, 0.5, 0.5], ["Br", "2i", 0.0334, 0.5546, 0.7886], ["Br", "2i", 0.1657, 0.8343, 0.3729], ["Br", "2i", 0.3357, 0.2792, 0.5262], ["Br", "2i", 0.5018, 0.7887, 0.9443]], "relaxed_in": "r²SCAN+rVV10", "starting_structure": "a calculated one from the Alexandria database"}, "values": {"sites": {"K": {"Vzz_1e21_V_per_m2": -1.7, "asymmetry": 0.26, "isotope": "39K", "quadrupole_coupling_size_MHz": 2.49, "highest_NQR_line_MHz": 1.26}, "Ag": {"Vzz_1e21_V_per_m2": -4.49, "asymmetry": 0.4}, "Re": {"Vzz_1e21_V_per_m2": -8.48, "asymmetry": 0.98, "isotope": "187Re", "quadrupole_coupling_size_MHz": 398, "highest_NQR_line_MHz": 105}, "Br1": {"Vzz_1e21_V_per_m2": 29.5, "asymmetry": 0.32, "isotope": "79Br", "quadrupole_coupling_size_MHz": 220, "highest_NQR_line_MHz": 112}, "Br2": {"Vzz_1e21_V_per_m2": 31.2, "asymmetry": 0.06, "isotope": "79Br", "quadrupole_coupling_size_MHz": 233, "highest_NQR_line_MHz": 116}, "Br3": {"Vzz_1e21_V_per_m2": 23.3, "asymmetry": 0.65, "isotope": "79Br", "quadrupole_coupling_size_MHz": 174, "highest_NQR_line_MHz": 93.0}, "Br4": {"Vzz_1e21_V_per_m2": 28.9, "asymmetry": 0.91, "isotope": "79Br", "quadrupole_coupling_size_MHz": 215, "highest_NQR_line_MHz": 122}}}, "ground_state": {"method": "r²SCAN+rVV10", "program": "dft", "energy_above_hull_meV_per_atom": 45, "magnetic_order": "antiferromagnetic"}, "notes_on_the_results": {"notes": ["By Löwdin's projections, Re's d orbitals hold 5.43 electrons, and dxy + dx²−y² − (dxz + dyz)/2 − dz² is −0.04, with z along the axis of Vzz. These counts move charge from anions to cations, so they compare only between sites with like neighbours, and to about 0.03 electron. A positive imbalance makes Vzz more positive, but uneven p orbitals, which aren't counted, often outweigh it.", "Where the asymmetry is near 1, Vzz's sign and axis say little.", "The remaining notes are on the crystal's structure and ground state.", "The crystal's relaxation moved far from the starting structure.", "Against the structure on which the magnetic orders were first compared, the lowest one's relaxation strains the crystal by up to 1.2% and shifts atoms by up to 0.11 Å."]}, "run_times": {"this_property": ["r²SCAN+rVV10 single point with electric field gradients (24 atoms, 160 k-points, spin-polarised, 800 eV cutoff): 10 min on 32 vCPUs (Intel Xeon).", "r²SCAN+rVV10 single point (24 atoms, 160 k-points, spin-polarised): 5.2 min on 16 vCPUs (Intel Xeon).", "Together these used 6.8 vCPU-hours."]}}